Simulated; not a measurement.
{"formula": "YZnCl5", "space_group": "C2/c", "property": "refractive index and optical absorption", "method": {"name": "r²SCAN+rVV10 by independent particles, moved to HSE06's gap, without excitons, local fields, phonons or spin–orbit coupling", "program": "dft", "known_error": "In our tests on 54 crystals with direct gaps over 1.2 eV, it missed the refractive index measured below the gap by 3% on average, while Abbe numbers were about a quarter too high, and absorption near the edge was often only half the measured."}, "notes": ["The onsets rest on HSE06's gap, which is too narrow in such halides, and leave out excitons, which lower a real edge and so take back part of that error. In our tests on five, that gap lay from 1.5 eV under the measured edge of absorption to 0.3 above it.", "The remaining notes are on the crystal's structure and ground state.", "The gap of a halide in r²SCAN+rVV10 is typically 25 to 35% too narrow, by our tests."], "caution": "The crystal's structure or ground state is in some doubt; see the notes after the results.", "structure": {"cell": {"a": 6.903, "b": 12.123, "c": 9.58, "beta": 112.53}, "sites": [["Y", "4a", 0, 0, 0], ["Zn", "4e", 0, 0.2741, 0.25], ["Cl", "4e", 0, 0.9095, 0.25], ["Cl", "8f", 0.2057, 0.1695, 0.1644], ["Cl", "8f", 0.146, 0.3931, 0.4491]], "relaxed_in": "r²SCAN+rVV10", "starting_structure": "a calculated one from the Alexandria database"}, "values": {"refractive_index_at_long_wavelengths": 1.77, "electronic_permittivity": 3.12, "refractive_index_at_589_nm": 1.8, "refractive_index_at_589_nm_by_polarisation": {"at 12° from a": 1.77, "along b": 1.81, "at 10° from c": 1.81}, "birefringence_at_long_wavelengths": 0.032, "birefringence_at_589_nm": 0.035, "abbe_number": 38, "onset_of_direct_absorption_at_1_per_μm_eV": 5.72, "onset_above_band_gap_eV": 0.05, "onset_of_direct_absorption_at_10_per_μm_eV": 6.21, "direct_absorption_at_589_nm_per_μm": 0, "efficiency_of_an_ideal_solar_cell_0.5_μm_thick_by_direct_absorption_percent": 0.0}, "ground_state": {"method": "r²SCAN+rVV10", "program": "dft", "energy_above_hull_meV_per_atom": 38, "magnetic_order": "none"}, "notes_on_the_results": {"notes": ["Every transition is moved up by 0.95 eV, which makes the least direct gap 5.68 eV, as in HSE06. That is also its band gap.", "The transition across r²SCAN+rVV10's least direct gap, at Γ, is allowed: its Kane energy 2|p|²/m is 1.16 eV, as a mean over polarisations. That is summed over the 2 transitions within about 0.03 eV of the lowest.", "Some polarisation reaches 1 per μm at 5.69 eV, and at 6.03 eV all of them do, a spread of 0.33 eV. The first polarisation lies at 48° from c and the last at 30° from a, 85° apart.", "Up to 13 eV, the mean ε₂, smoothed by 0.1 eV, has peaks of 4.0 at 6.9 eV and 4.6 at 10.0 eV.", "The remaining notes are on the crystal's structure and ground state.", "The crystal's relaxation moved far from the starting structure."]}, "run_times": {"this_property": ["HSE06 single point with band energies (14 atoms, 18 k-points, bands at 6 k-points): 23 s on 16 vCPUs (Intel Xeon).", "r²SCAN+rVV10 single point with independent-particle optics (14 atoms, 45 k-points, 135 bands, k·p interpolation between the k-points): 74 s on 4 vCPUs (Intel Xeon).", "r²SCAN+rVV10 single point with independent-particle optics (14 atoms, 45 k-points, 1 k-point for the optics, 48 empty bands): 54 s on 4 vCPUs (Intel Xeon).", "Together these used 15 vCPU-minutes."]}}